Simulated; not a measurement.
{"formula": "K2As2P", "space_group": "Fmmm", "property": "orbital make-up of the electronic states", "method": {"name": "r²SCAN+rVV10, with Löwdin's projections of the states", "program": "our DFT code", "known_error": "In our tests on 61 crystals, our DFT code and VASP agreed within 0.05 eV on a centre and 1 point on a share nine times in ten, but another choice of orbitals often changes a share by 10 to 60% of itself, and typically moves a centre by 0.1 eV, or by 0.3 for an early metal's d and 0.7 for a metal's p."}, "notes": ["Our DFT code projects the states on free atoms' orbitals, made orthogonal by Löwdin's method, and our own script averages over energy, so counts and shares are approximate.", "A shell's centre is the mean energy of the middle 80% of its filled states, over all its element's atoms, and its marks are the means around their 10% and 90% points. Its count includes its share of the bonds, so a formally empty shell has one too.", "Energies are from the valence-band top, and states are counted down to −17 eV. A shell may have gaps between its marks, so its centre is a mean and needn't be a level. Weight in a distant band can pull a mark far out, and the centre too.", "The shares of the highest filled and the lowest empty state are means over any states that are degenerate with them. Those within 0.3 eV can differ, since a flatter band nearby can outweigh that state.", "The rest of the states lies in shells that aren't named, such as most elements' outer s, or in no orbital, as between the atoms. Most metals' empty p shells aren't projected on, so their neighbours' counts and shares take in part of that weight."], "caution": "The crystal's structure or ground state is in some doubt; see the notes after the results.", "structure": {"cell": {"a": 8.456, "b": 9.652, "c": 14.655}, "sites": [["K", "8f", 0.25, 0.25, 0.25], ["K", "8h", 0, 0.2433, 0], ["As", "16n", 0.235, 0, 0.4182], ["P", "8i", 0, 0, 0.3419]], "relaxed_in": "r²SCAN+rVV10", "starting_structure": "a calculated one from the Open Quantum Materials Database"}, "values": {"filled_shells": {"K 3p": {"electrons_per_atom": 6.0, "centre_eV": -14.76, "lower_mark_eV": -14.9, "upper_mark_eV": -14.5}, "As 4s": {"electrons_per_atom": 1.7, "centre_eV": -10.86, "lower_mark_eV": -13.7, "upper_mark_eV": -5.5}, "As 4p": {"electrons_per_atom": 3.7, "centre_eV": -3.04, "lower_mark_eV": -8.1, "upper_mark_eV": -0.7}, "P 3p": {"electrons_per_atom": 3.8, "centre_eV": -3.12, "lower_mark_eV": -8.2, "upper_mark_eV": -0.8}}, "shares_within_0.3_eV_of_the_valence_band_top_percent": {"As 4p": 93, "P 3p": 2, "the rest": 6}, "shares_within_0.3_eV_of_the_conduction_band_bottom_percent": {"As 4p": 57, "P 3p": 17, "As 4s": 8, "the rest": 18}, "shares_of_the_highest_filled_state_percent": {"As 4p": 96, "the rest": 4}, "shares_of_the_lowest_empty_state_percent": {"As 4p": 55, "As 4s": 13, "P 3p": 7, "the rest": 25}}, "ground_state": {"method": "r²SCAN+rVV10", "program": "our DFT code", "energy_above_hull_meV_per_atom": 19, "magnetic_order": "none"}, "notes_on_the_results": {"notes": ["The highest energy at which K 3p holds most of the states is −14.49 eV, and the next band begins 0.75 eV above that.", "The remaining notes are on the crystal's structure and ground state.", "At its size, the gap in r²SCAN+rVV10 is typically 20 to 40% too narrow, by our tests, and can be under half the real one."]}, "run_times": {"this_property": ["Our DFT code, r²SCAN+rVV10 single point with density of states (10 atoms, 5×5×5 k-mesh, 10×10×10 k-mesh for the density of states): 15 s on 16 vCPUs (AMD EPYC)."]}}